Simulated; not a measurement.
{"formula": "NiAgAl2", "space_group": "P4/mmm", "property": "relaxed structure and formation energy", "method": {"name": "r²SCAN", "program": "dft", "known_error": "On alloys and other crystals with few anions or none in our tests, it missed measured formation enthalpies by 0.05 eV per atom and volumes by 1.5% on average. Its competing phases and elements may have used any of our builds. Put on one zero, their energies agreed within 0.13 meV per atom in nine of ten, but about one magnetic run in fifty ended in another state."}, "notes": ["A learned potential took the relaxation's first steps, and DFT finished it. No distortion of lower symmetry was looked for, except any that an order of spins or orbitals brings, so the crystal may be unstable against one.", "The hull is built from a list of measured and predicted phases of these elements, in the same method. Most of those were relaxed by a learned potential and then loosely by DFT, which in a few left the potential's cell as it was.", "In our tests the cohesive energies of 22 transition metals missed by 0.4 eV per atom on average, and a compound carries its elements' errors in proportion.", "The states at the Fermi level are averaged over about 0.1 eV.", "The formation energy is relative to ferromagnetic fcc Ni, fcc Ag and fcc Al.", "Our list of phases has no other structure of this formula, so none was compared."], "structure": {"cell": {"a": 2.892, "c": 6.649}, "sites": [["Ni", "1a", 0, 0, 0], ["Ag", "1b", 0, 0, 0.5], ["Al", "2h", 0.5, 0.5, 0.2104]], "relaxed_in": "r²SCAN", "before_relaxation": {"source": "a calculated one from the Alexandria database", "space_group": "P4/mmm", "cell": {"a": 2.913, "c": 6.772}, "sites": [["Ni", "1a", 0, 0, 0], ["Ag", "1b", 0, 0, 0.5], ["Al", "2h", 0.5, 0.5, 0.2091]]}}, "values": {"formation_energy_eV_per_atom": -0.347, "energy_above_hull_meV_per_atom": 76, "cohesive_energy_eV_per_atom": 4.02, "band_gap_eV": 0.0, "states_at_fermi_level_per_eV_per_atom": 0.23, "unenhanced_sommerfeld_coefficient_mJ_per_K2_per_mol_of_atoms": 0.55, "density_g_per_cm3": 6.58, "volume_Å3_per_atom": 13.91, "magnetic_order": "none", "dimensions_of_bonding": 3, "is_polar": false, "nearest_neighbours_Å": {"Ni–Al": 2.48, "Ag–Al": 2.81}, "neighbours": {"Ni": "8 Al at 2.48 Å and 4 Ni at 2.89 Å", "Ag": "8 Al at 2.81 Å and 4 Ag at 2.89 Å", "Al": "4 Ni at 2.48 Å, 5 Al (1 at 2.80 and 4 at 2.89 Å) and 4 Ag at 2.81 Å"}, "shortest_distances_of_other_pairs_Å": {"Ni–Ag": 3.32}, "lowest_mixture_of_other_formulas": [{"formula": "Ni2Al3", "space_group": "P-3m1", "share_of_atoms": 0.556, "formation_energy_eV_per_atom": -0.64, "structure_is_from": "the Materials Project"}, {"formula": "Ag3Al", "space_group": "R3", "share_of_atoms": 0.333, "formation_energy_eV_per_atom": -0.064, "structure_is_from": "the Materials Project"}, {"formula": "NiAl3", "space_group": "Pnma", "share_of_atoms": 0.111, "formation_energy_eV_per_atom": -0.412, "structure_is_from": "the Materials Project"}], "energy_above_that_mixture_meV_per_atom": 76}, "notes_on_the_results": {"notes": ["No lower state came from starting with parallel spins."]}, "run_times": {"relaxation_and_ground_state": ["The learned potential PET-OMat, first guess at the structure, which DFT may not use (4 atoms): 9 s on 4 vCPUs (AMD EPYC).", "r²SCAN single point, 4 runs (4 atoms): from 5 s (576 k-points, light settings) to 8 s (576 k-points, spin-polarised, light settings) on 4 vCPUs (AMD EPYC), summing to 27 s.", "r²SCAN relaxation (4 atoms, 648 k-points, 11 steps): 13 s on 4 vCPUs (AMD EPYC).", "r²SCAN relaxation (4 atoms, 3,584 k-points, 7 steps): 9 s on 16 vCPUs (AMD EPYC).", "r²SCAN single point with band energies (4 atoms, 768 k-points, bands at 337 k-points): 9 s on 4 vCPUs (AMD EPYC).", "Together these used 6.3 vCPU-minutes."]}}